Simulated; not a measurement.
{"material": "amorphous SiO₂/largely crystalline HfO₂ with an oxide layer of 50% Eu and 50% Nb", "family": "dipole layers between amorphous silica and largely crystalline hafnia", "design": {"dopant": "Eu", "codopant": "Nb", "share": 50}, "added_cations_1e14_per_cm2": {"Eu": 3.63, "Nb": 3.63}, "method": "Learned potentials made this structure. NEP89 quenched the two films, and PET-MAD relaxed them, and then, with every mass set to 25 u, melted the middle of the stack at 5000 K, held it at 3200 K for 4.5 ps, cooled it to 1400 K in 9 ps and then to 100 K, and relaxed it. r²SCAN in VASP at 420 eV (PAW, Γ point, dipole correction) then relaxed it for up to 12 steps, towards 0.12 eV/Å. Atoms tagged 0 stayed where the potentials put them, and those tagged 2 moved as one body. A threshold shift is the vacuum step of a blank, which is the same stack with a layer of HfO₂, less this stack's. The learned potential is poor for open 4f shells, so it melted Y in place of Eu, and only the DFT relaxation tells the two apart. There Eu is trivalent, with its 4f electrons held in the core, so their levels are left out of the gap. Our DFT code has no PAW file of Eu, Gd or Yb with 4f in the core, so VASP calculated these cells. The undoped ones are our DFT code's.", "check_against_measurements": "This method missed its check: for six elements, differences between mean shifts were 0.32 V off, where 0.25 was allowed and predicting no change gives 0.44. That supports a large change's direction, and not its size. The other quantities are unchecked. No measured shift was compared for Eu. No measured shift was compared for Nb.", "limits": "There is no silicon channel, gate metal or fixed charge, and the layer was put at the interface by hand. The potentials have no explicit long-range electrostatics. PET-MAD's energies favour large dipoles more than r²SCAN's do, so it probably exaggerates differences between layers. The slab's free faces can set its gap. The melt's height is fixed by an assumed volume for each oxide, which the added thickness mostly repeats.", "note": "This is one small glass. Its step scatters from glass to glass by 0.6 to 1.2 V, depending on the layer, so only the mean of many is a prediction. A state's shares are of its weight inside VASP's PAW spheres, and another division would give other shares.", "zero_of_the_shifts": "The blank only adds HfO₂ to HfO₂, which should shift nothing, yet its vacuum step lies 0.26 ± 0.05 V from that of the stack with no layer, for an unknown cause. So the zero of these shifts is unsure by about that much, and those from the blank were mostly more negative than the measured ones. This layer's mean shift is negative from the blank and positive from the stack with no layer, so the calculation doesn't show which way it moves a threshold.", "threshold_shift_of_all_cells_V": {"mean": -0.213, "standard_error": 0.067, "cells": 127, "mean_from_the_stack_with_no_layer": 0.052}, "r2SCAN": {"vacuum_step_hafnia_less_silica_eV": -1.14, "slab_gap_eV": 3.335, "highest_filled_state_shares": {"O": 0.93, "Si": 0.0, "Hf": 0.04, "Nb": 0.01, "Eu": 0.02}, "lowest_empty_state_shares": {"O": 0.13, "Si": 0.01, "Hf": 0.05, "Nb": 0.78, "Eu": 0.02}, "threshold_shift_V": 0.686, "largest_force_left_eV_per_angstrom": 0.086, "dopants": {"Eu": {"effective_coordination_number": 5.31, "oxygen_bond_angstrom": 2.291, "share_of_its_oxygens_on_Si": 0.21, "share_of_its_oxygens_on_Hf": 0.68}, "Nb": {"effective_coordination_number": 5.08, "oxygen_bond_angstrom": 1.966, "share_of_its_oxygens_on_Si": 0.32, "share_of_its_oxygens_on_Hf": 0.47}}, "Si_O_Si_bridges": 43, "oxygens_on_one_Si": 10, "O_O_bonds": 0}, "structure_from_the_learned_potentials": {"cell_angstrom": [10.5, 10.5, 30.0], "elements": "O O Si Si Si O O O Si O O Si O O Si O Si O Si Si O O O O O Si O Si O O O O Si O Si Si O O Si O O O O Si O O O O O O Si O O Si O O O O O O Si O Si O Si Si O O O Si Si O O O O O O O Hf O O Hf O Hf O Hf Hf O Hf O Hf Hf O O Hf O O O Hf O O O O O O Hf O O Hf O O Hf O O Hf O Hf O Hf O Hf Hf Hf O Hf O Hf O O O Hf O O O O O O O O O Hf O O Hf O O Nb O O O O O Eu O O Eu O Eu O Nb O Eu O O Nb O O Nb", "tags": "111000111001100110111010000111100000001000100111101011110011111010111000221111211121221112211211222122211221112111112111122122111212121122111112111111111111111111111111", "positions_angstrom": [[4.186, 8.619, 10.177], [10.08, 0.092, 12.928], [0.945, 6.413, 11.152], [5.177, 0.056, 7.041], [10.236, 8.836, 7.427], [8.065, 0.122, 8.74], [3.503, 3.725, 12.675], [1.425, 0.026, 10.788], [9.106, 1.22, 12.227], [1.141, 4.42, 7.821], [4.697, 5.555, 5.86], [2.232, 4.721, 13.223], [5.923, 5.34, 16.63], [2.021, 5.082, 5.456], [1.091, 3.98, 6.254], [2.148, 7.443, 11.443], [3.596, 8.131, 11.642], [6.965, 6.523, 7.004], [9.097, 10.09, 9.837], [4.864, 4.596, 9.69], [0.981, 6.195, 9.553], [5.476, 10.496, 8.604], [8.196, 6.806, 9.426], [4.266, 1.364, 6.642], [8.49, 2.088, 7.011], [3.159, 6.142, 5.986], [2.283, 10.496, 5.67], [4.94, 10.055, 10.049], [1.204, 5.062, 12.001], [2.409, 2.468, 10.707], [5.633, 5.572, 10.703], [9.384, 10.019, 6.631], [2.674, 8.983, 6.184], [4.204, 9.258, 6.762], [2.622, 1.268, 6.654], [8.585, 3.684, 6.668], [8.774, 4.814, 7.848], [2.877, 6.382, 7.573], [2.302, 1.038, 9.888], [6.706, 0.15, 6.435], [2.934, 7.616, 5.302], [1.292, 8.655, 7.016], [3.853, 0.716, 10.303], [8.154, 0.487, 7.162], [1.854, 2.555, 6.076], [8.468, 9.028, 10.862], [3.272, 4.911, 9.577], [4.738, 7.275, 12.379], [4.96, 3.145, 10.416], [9.471, 7.399, 7.234], [6.043, 0.481, 12.687], [7.084, 4.106, 6.077], [7.388, 7.004, 11.93], [6.83, 9.13, 15.096], [9.366, 0.952, 10.644], [3.245, 9.383, 12.59], [10.009, 3.853, 5.821], [5.543, 4.683, 8.224], [5.924, 9.96, 13.982], [9.977, 6.986, 11.475], [8.527, 7.42, 10.891], [6.213, 5.354, 13.446], [3.891, 2.56, 11.495], [2.164, 1.002, 8.214], [5.97, 6.262, 12.13], [2.068, 5.464, 8.637], [1.579, 3.682, 14.298], [5.968, 10.172, 11.275], [4.782, 1.606, 12.608], [8.352, 6.4, 7.866], [6.032, 5.204, 6.75], [10.206, 9.215, 9.008], [9.366, 3.449, 23.053], [1.861, 10.31, 22.434], [9.739, 1.877, 21.118], [2.085, 5.732, 17.04], [6.588, 7.537, 14.991], [2.28, 7.064, 19.194], [3.303, 8.71, 22.883], [7.183, 3.606, 18.023], [7.281, 4.536, 20.417], [6.935, 5.639, 18.379], [9.945, 8.793, 24.698], [5.659, 3.847, 21.496], [1.891, 1.715, 24.359], [3.072, 1.673, 22.696], [3.367, 2.458, 14.674], [4.931, 5.824, 21.816], [8.135, 2.679, 19.568], [4.12, 3.492, 22.849], [8.678, 1.53, 22.848], [0.263, 0.032, 20.642], [0.968, 8.682, 20.487], [6.802, 4.866, 23.594], [5.87, 0.152, 21.817], [8.299, 6.095, 16.972], [9.757, 7.143, 22.812], [7.204, 7.856, 24.624], [5.928, 6.73, 23.673], [4.965, 6.344, 18.999], [9.872, 10.284, 22.558], [1.496, 3.665, 22.56], [1.972, 8.761, 24.513], [7.072, 2.109, 21.65], [2.684, 1.45, 16.217], [0.618, 7.036, 24.273], [1.715, 6.925, 22.574], [4.694, 1.702, 21.157], [5.624, 7.575, 20.572], [2.192, 5.118, 20.67], [1.884, 5.14, 24.582], [3.699, 2.084, 19.396], [5.006, 2.146, 17.836], [9.044, 9.675, 20.21], [7.815, 9.5, 18.704], [7.241, 7.498, 19.235], [8.711, 5.353, 22.814], [4.102, 3.915, 15.869], [0.794, 3.491, 20.524], [10.01, 3.003, 18.995], [0.747, 6.694, 20.554], [3.015, 5.286, 22.874], [0.503, 3.498, 24.254], [6.491, 9.622, 16.621], [8.374, 8.653, 23.219], [9.887, 1.533, 24.541], [2.555, 9.098, 19.045], [10.076, 5.058, 21.264], [7.612, 0.996, 18.808], [7.371, 10.446, 23.217], [3.149, 5.354, 18.725], [9.908, 5.324, 24.594], [1.17, 0.213, 18.831], [5.388, 8.501, 22.436], [7.377, 7.078, 22.11], [3.664, 8.547, 20.789], [3.933, 6.876, 23.934], [4.299, 0.134, 23.121], [3.887, 0.125, 18.96], [9.291, 9.29, 17.345], [10.374, 5.813, 17.015], [6.205, 9.561, 20.223], [4.55, 3.907, 19.839], [0.679, 10.383, 24.147], [2.709, 6.06, 13.928], [7.535, 1.089, 12.712], [5.787, 3.267, 16.428], [1.242, 9.206, 14.458], [7.364, 3.677, 15.277], [9.563, 2.679, 12.609], [2.068, 1.84, 20.876], [10.305, 0.796, 15.808], [0.81, 2.04, 17.316], [2.187, 1.264, 13.403], [10.409, 3.882, 16.503], [4.498, 0.167, 16.826], [2.171, 3.353, 18.761], [9.673, 3.54, 14.486], [8.41, 9.333, 14.717], [7.26, 5.707, 15.073], [3.158, 8.846, 17.117], [2.396, 7.4, 15.551], [10.305, 6.1, 18.929], [0.275, 7.558, 16.057], [1.492, 10.257, 12.808], [9.013, 5.624, 14.518], [5.261, 1.771, 15.296], [10.028, 9.469, 15.638]]}, "structure_after_r2SCAN": {"cell_angstrom": [10.5, 10.5, 30.0], "elements": "O O Si Si Si O O O Si O O Si O O Si O Si O Si Si O O O O O Si O Si O O O O Si O Si Si O O Si O O O O Si O O O O O O Si O O Si O O O O O O Si O Si O Si Si O O O Si Si O O O O O O O Hf O O Hf O Hf O Hf Hf O Hf O Hf Hf O O Hf O O O Hf O O O O O O Hf O O Hf O O Hf O O Hf O Hf O Hf O Hf Hf Hf O Hf O Hf O O O Hf O O O O O O O O O Hf O O Hf O O Nb O O O O O Eu O O Eu O Eu O Nb O Eu O O Nb O O Nb", "tags": "111000111001100110111010000111100000001000100111101011110011111010111000221111211121221112211211222122211221112111112111122122111212121122111112111111111111111111111111", "positions_angstrom": [[4.107, 8.72, 10.187], [10.033, 0.217, 12.974], [0.882, 6.499, 11.097], [5.177, 0.056, 7.041], [10.236, 8.836, 7.427], [8.065, 0.122, 8.74], [3.474, 3.917, 12.601], [1.401, 0.128, 10.757], [9.09, 1.338, 12.189], [1.141, 4.42, 7.821], [4.697, 5.555, 5.86], [2.198, 4.902, 13.183], [5.817, 5.701, 16.611], [2.021, 5.082, 5.456], [1.091, 3.98, 6.254], [2.044, 7.576, 11.39], [3.5, 8.22, 11.637], [6.965, 6.523, 7.004], [9.107, 10.112, 9.832], [4.864, 4.646, 9.681], [0.968, 6.231, 9.512], [5.476, 10.496, 8.604], [8.144, 6.835, 9.412], [4.266, 1.364, 6.642], [8.49, 2.088, 7.011], [3.159, 6.142, 5.986], [2.283, 10.496, 5.67], [4.91, 10.124, 10.054], [1.146, 5.164, 11.97], [2.395, 2.572, 10.644], [5.609, 5.636, 10.69], [9.384, 10.019, 6.631], [2.674, 8.983, 6.184], [4.204, 9.258, 6.762], [2.622, 1.268, 6.654], [8.585, 3.684, 6.668], [8.774, 4.814, 7.848], [2.877, 6.382, 7.573], [2.301, 1.126, 9.863], [6.706, 0.15, 6.435], [2.934, 7.616, 5.302], [1.292, 8.655, 7.016], [3.841, 0.802, 10.288], [8.154, 0.487, 7.162], [1.854, 2.555, 6.076], [8.433, 9.078, 10.848], [3.268, 4.953, 9.591], [4.648, 7.348, 12.332], [4.961, 3.199, 10.398], [9.471, 7.399, 7.234], [6.01, 0.651, 12.661], [7.084, 4.106, 6.077], [7.306, 7.105, 11.911], [6.767, 9.386, 15.087], [9.378, 0.977, 10.629], [3.179, 9.441, 12.647], [10.009, 3.853, 5.821], [5.543, 4.683, 8.224], [5.836, 10.243, 14.024], [9.905, 7.022, 11.43], [8.458, 7.47, 10.869], [6.116, 5.488, 13.449], [3.85, 2.699, 11.475], [2.164, 1.002, 8.214], [5.894, 6.355, 12.108], [2.068, 5.464, 8.637], [1.581, 3.862, 14.273], [5.911, 10.259, 11.303], [4.764, 1.777, 12.587], [8.352, 6.4, 7.866], [6.032, 5.204, 6.75], [10.206, 9.215, 9.008], [9.284, 3.942, 22.928], [1.779, 10.803, 22.309], [9.663, 2.339, 21.006], [2.02, 6.153, 17.012], [6.411, 7.825, 14.94], [2.191, 7.523, 19.141], [3.221, 9.203, 22.758], [7.105, 4.04, 18.018], [7.228, 5.022, 20.366], [6.848, 6.07, 18.321], [9.863, 9.287, 24.572], [5.592, 4.341, 21.402], [1.809, 2.208, 24.234], [2.99, 2.167, 22.571], [3.414, 2.714, 14.597], [4.858, 6.313, 21.714], [8.09, 3.119, 19.509], [4.038, 3.985, 22.724], [8.596, 2.024, 22.723], [0.143, 0.469, 20.533], [0.891, 9.151, 20.424], [6.72, 5.359, 23.468], [5.782, 0.618, 21.703], [8.221, 6.46, 16.894], [9.675, 7.637, 22.687], [7.122, 8.35, 24.499], [5.846, 7.223, 23.547], [4.894, 6.817, 18.939], [9.79, 10.778, 22.433], [1.414, 4.159, 22.434], [1.89, 9.255, 24.388], [7.003, 2.585, 21.516], [2.659, 1.747, 16.108], [0.536, 7.529, 24.148], [1.633, 7.419, 22.449], [4.627, 2.179, 21.063], [5.563, 8.064, 20.463], [2.111, 5.587, 20.572], [1.802, 5.634, 24.457], [3.62, 2.551, 19.331], [4.955, 2.526, 17.818], [8.957, 10.047, 20.149], [7.78, 9.918, 18.601], [7.164, 7.947, 19.122], [8.629, 5.847, 22.689], [4.057, 4.232, 15.724], [0.726, 3.974, 20.42], [9.938, 3.52, 18.911], [0.658, 7.172, 20.462], [2.933, 5.78, 22.748], [0.421, 3.991, 24.128], [6.502, 9.892, 16.624], [8.292, 9.146, 23.094], [9.805, 2.026, 24.416], [2.442, 9.544, 18.988], [10.02, 5.544, 21.179], [7.662, 1.423, 18.716], [7.289, 10.94, 23.092], [3.083, 5.821, 18.688], [9.826, 5.817, 24.469], [1.058, 0.668, 18.752], [5.306, 8.995, 22.31], [7.29, 7.587, 21.996], [3.583, 9.004, 20.698], [3.851, 7.37, 23.809], [4.217, 0.627, 22.996], [3.74, 0.581, 18.948], [9.295, 9.742, 17.272], [10.307, 6.251, 16.944], [6.13, 10.042, 20.089], [4.489, 4.382, 19.748], [0.597, 10.876, 24.022], [2.626, 6.275, 13.844], [7.511, 1.232, 12.642], [5.755, 3.629, 16.399], [1.289, 9.645, 14.552], [7.371, 3.988, 15.284], [9.563, 2.807, 12.494], [2.006, 2.353, 20.774], [10.121, 1.299, 15.622], [0.759, 2.476, 17.185], [2.254, 1.535, 13.246], [10.36, 4.352, 16.401], [4.479, 0.491, 16.82], [2.127, 3.824, 18.669], [9.62, 3.814, 14.374], [8.323, 9.558, 14.653], [7.215, 6.029, 15.02], [3.095, 9.215, 17.115], [2.397, 7.755, 15.451], [10.212, 6.599, 18.84], [0.198, 7.923, 15.92], [1.497, 10.491, 12.774], [8.945, 5.968, 14.373], [5.274, 2.084, 15.256], [9.971, 9.908, 15.512]]}, "run_times": ["melt and quench of 2 cells with the learned potential PET-MAD, 64 runs (168 atoms): 2,501 to 6,194 s each on 4 vCPUs (AMD EPYC, Intel Xeon).", "r²SCAN relaxation in VASP, 128 runs (168 atoms): 1,434 to 18,487 s each on 16 vCPUs (AMD EPYC, Intel Xeon).", "HSE06 single point in VASP, 4 runs (168 atoms): 1,682 to 2,807 s each on 16 vCPUs (AMD EPYC, Intel Xeon)."]}